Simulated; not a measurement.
{"formula": "ThAu2Ge2", "space_group": "I4/mmm", "property": "phonon spectrum", "method": {"name": "harmonic phonons by finite displacements in r²SCAN", "program": "Our DFT code for the forces and phonopy 4.13 for the interpolation, with our own scripts for the force constants and sums", "known_error": "In our tests of r²SCAN, 11 of 136 crystals with a measured structure had an imaginary mode, and in 7 crystals whose lowest mode was at 20i to 73i cm⁻¹, VASP's lay within 9 cm⁻¹ of it."}, "notes": ["The force constants are from frozen waves at 10 distinct wavevectors, on a superlattice that is at least 12 Å across.", "The electrons are smeared by 0.15 eV, which weakens any anomaly that comes from the Fermi surface.", "The zone's boundary is listed only where a wave doubles the cell.", "In a metal an imaginary mode can depend on the functional: in our test on a compound without moments, one of about 70i cm⁻¹ in r²SCAN was a real 75 in PBEsol.", "The k-points can move a metal's low modes far: in our tests a denser mesh raised one by half in one metal, and made a large imaginary one real in another.", "The dispersion's lines are in the reciprocal axes of the conventional cell, and run from Γ up to the wave that doubles the primitive cell. A point with * is interpolated, which is least sure for the lowest branches, and can make a real mode imaginary.", "A negative frequency is an imaginary one.", "Wavevectors q are in the reciprocal axes of the conventional cell.", "The vibrations are calculated without spin–orbit coupling, which can shift them with such heavy atoms."], "caution": "Some of these results are doubtful; see the notes after them.", "values": {"has_imaginary_modes": true, "most_imaginary_frequency_cm-1": -46, "most_imaginary_at": "Γ", "highest_frequency_cm-1": 272, "optical_frequencies_at_gamma_cm-1": [-46, -46, 52, 67, 67, 80, 109, 154, 154, 176, 176, 272], "frequencies_at_zone_boundary_cm-1": {"q = (1/2, 0, 1/2)": [-24, 17, 40, 40, 61, 62, 64, 76, 88, 143, 164, 166, 173, 178, 264], "q = (0, 0, 1)": [-16, -16, 31, 31, 60, 67, 67, 72, 73, 140, 150, 150, 181, 181, 247], "q = (1/2, 1/2, 0)": [-12, 12, 40, 63, 64, 68, 71, 77, 94, 157, 170, 171, 175, 179, 265]}, "dispersion_cm-1": {"(ζ, 0, 0)": {"ζ = 0": [-46, -46, 0, 0, 0, 52, 67, 67, 80, 109, 154, 154, 176, 176, 272], "ζ = 1/4*": [-36, -13, 18, 36, 39, 59, 68, 72, 74, 126, 156, 161, 173, 177, 269], "ζ = 1/2": [-9, 31, 36, 37, 51, 63, 73, 73, 86, 144, 164, 166, 174, 175, 263], "ζ = 3/4*": [22, 23, 29, 40, 60, 62, 67, 76, 79, 146, 154, 161, 177, 179, 253], "ζ = 1": [-16, -16, 31, 31, 60, 67, 67, 72, 73, 140, 150, 150, 181, 181, 247]}, "(ζ, ζ, 0)": {"ζ = 0": [-46, -46, 0, 0, 0, 52, 67, 67, 80, 109, 154, 154, 176, 176, 272], "ζ = 1/8*": [-44, -22, 21, 24, 40, 46, 68, 70, 77, 119, 156, 156, 175, 176, 271], "ζ = 1/4": [-38, 23, 44, 46, 50, 66, 71, 74, 74, 136, 163, 164, 174, 177, 268], "ζ = 3/8*": [-27, 16, 47, 56, 62, 67, 73, 73, 90, 150, 171, 172, 174, 174, 266], "ζ = 1/2": [-12, 12, 40, 63, 64, 68, 71, 77, 94, 157, 170, 171, 175, 179, 265]}, "(0, 0, ζ)": {"ζ = 0": [-46, -46, 0, 0, 0, 52, 67, 67, 80, 109, 154, 154, 176, 176, 272], "ζ = 1/4*": [-45, -45, 13, 13, 27, 54, 67, 67, 82, 114, 154, 154, 176, 176, 270], "ζ = 1/2": [-39, -39, 24, 24, 48, 58, 68, 68, 82, 126, 153, 153, 178, 178, 263], "ζ = 3/4*": [-28, -28, 30, 30, 60, 63, 68, 68, 79, 136, 151, 151, 180, 180, 253], "ζ = 1": [-16, -16, 31, 31, 60, 67, 67, 72, 73, 140, 150, 150, 181, 181, 247]}}, "density_of_states": {"bin_width_cm-1": 20, "percent_of_modes": [5, 9, 10, 25, 5, 0, 2, 8, 23, 0, 0, 0, 1, 5], "percent_imaginary": 6.4}, "mean_frequency_cm-1": null, "zero_point_energy_meV_per_atom": null, "vibrational_entropy_J_per_K_mol_atoms": null, "isochoric_heat_capacity_J_per_K_mol_atoms": null}, "structure": {"cell": {"a": 4.454, "c": 10.298}, "sites": [["Th", "2a", 0, 0, 0], ["Au", "4d", 0, 0.5, 0.25], ["Ge", "4e", 0, 0, 0.3831]], "relaxed_in": "r²SCAN", "starting_structure": "a calculated one from the Materials Project"}, "ground_state": {"method": "r²SCAN", "program": "our DFT code", "energy_above_hull_meV_per_atom": 72, "magnetic_order": "none"}, "notes_on_the_results": {"notes": ["The imaginary modes weren't calculated again with more k-points, although too few can make one where the bands are steep.", "There are imaginary modes at 9 of the 10 wavevectors that were calculated. The lowest calculated mode is 46i cm⁻¹ at Γ. It has 64% of its kinetic energy on Au and 36% on Ge, and moves the atoms mostly perpendicular to c. Ge moves furthest. So the crystal, as calculated, would distort at 0 K, unless zero-point motion prevents it. Heat can make such a structure stable, which harmonic phonons can't show.", "The sums over the modes don't count as values, since they need every mode to be real. With every imaginary mode, which is 6.4% of all, taken as a real one of the same size, the sums over the zone give a mean frequency of 103 cm⁻¹, a zero-point energy of 19.2 meV per atom, and at 298 K an entropy of 49.8 and a heat capacity of 24.2 J/(K·mol of atoms). The lowest gap in the spectrum runs from 98 to 109 cm⁻¹."]}, "run_times": {"this_property": ["Our DFT code, r²SCAN single point (5 atoms, 1,024 k-points): 17 s on 4 vCPUs (Intel Xeon).", "Our DFT code, r²SCAN single point, 35 runs: from 22 s (5 atoms, 1,024 k-points) to 3.5 min (20 atoms, 256 k-points) on 16 vCPUs (Intel Xeon), summing to 58 min.", "phonopy, phonon spectrum and thermal properties from given force constants (5 atoms): 3 s on 4 vCPUs (AMD EPYC).", "phonopy, phonon density of states from given force constants (5 atoms): 2 s on 4 vCPUs (AMD EPYC).", "phonopy, phonon dispersion from given force constants (5 atoms): 2 s on 4 vCPUs (Intel Xeon).", "Together these used 15 vCPU-hours."]}}